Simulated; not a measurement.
{"material": "amorphous Ba₃₅B₃₃Al₃₂ oxide", "family": "silicate glasses and oxynitrides", "design": {"base": "B", "second": "Ba", "second_percent": 35, "third": "Al", "third_percent": 32, "fourth": null, "fourth_percent": 0, "nitrogen": 0}, "nominal_atomic_percent": {"Al": 13.76, "B": 14.19, "Ba": 15.05, "O": 56.99}, "method": "The learned potential PET-MAD-S 1.6 cooled 6 melts of about 100 atoms (starting temperature 4000 to 4300 K) at 110 to 120 K/ps, with its pressure corrected to DFT's, to 45% of their starting temperature, and then to 300 K in a few ps. r²SCAN+rVV10 then relaxed each glass's atoms and volume at 0 K. Springs kept the hot anions from pairing. So fast a quench leaves more disorder than a real glass has, and the composition may really crystallise or unmix. VASP then calculated the cells in r²SCAN+rVV10 at one k-point, without spin. A cell counts as relaxed if no force is over 0.15 eV/Å. A learned potential proposes how the ions follow a strain or a field, and directions in which it slides are pinned. That can leave one cell's modulus a fifth too high. The moduli are Voigt's averages, an upper bound. Neighbours are counted within 1.32 times the cation's usual distance to its three nearest anions, and their means are over the cations. The mean bond length averages each kind of bond's median. The formation energy is from the elements' crystals and molecules, whose runs had their own cutoff and k-meshes, with no correction. The electrons' responses are plain r²SCAN's. The spectrum is of independent electrons on a finer mesh, with the empty bands raised by HSE06's shift. Tauc's line is fitted where α is 30,000 to 200,000 per cm, and no gap is given where it ends well below the cells' lowest transitions. The index is at 633 nm, from ε∞ in a finite field, with that spectrum's dispersion.", "check_against_measurements": {"summary": "Against measurements on dense films and bulk glasses of oxides and oxynitrides, this method's mean error, and its root-mean-square error in a change, were: density 1% low and 5% (45 cases); Young's modulus 18% low and 21% (29 cases); index 1% high and 3% (34 cases); dielectric constant κ 3% low and 37% (76 cases); Tauc gap 13% low and 23% (31 cases, and 1 with no value). Over amorphous materials of all sorts, they were 1% high and 2% for 50 bond lengths, and 1% high and 13% for 53 coordination numbers. No formation energy or thermal conductivity was compared.", "properties": {"density": {"bar": "met", "least_change_taken_as_resolved": "12%"}, "Young's modulus": {"bar": "missed, with an error in a change of 21% (23% among films), against a bar of 11% and 64% for predicting no change", "least_change_taken_as_resolved": "26%"}, "refractive index": {"bar": "missed, with an error in a change of 4.1% among films, against a bar of 3.5% and 19% for predicting no change", "least_change_taken_as_resolved": "7%"}, "dielectric constant κ": {"bar": "missed, with an error in a change of 37% (45% among films), against a bar of 15% and 90% for predicting no change", "least_change_taken_as_resolved": "57%"}, "Tauc gap": {"bar": "missed, with an error in a change of 23%, against a bar of 9% and 39% for predicting no change", "least_change_taken_as_resolved": "26%"}, "mean bond length": {"bar": "missed, with an error in a change of 2.7% among films, against a bar of 2% and 22% for predicting no change", "least_change_taken_as_resolved": "4%"}, "mean coordination number": {"bar": "missed, with an error in a change of 13% (15% among films), against a bar of 10% and 69% for predicting no change", "least_change_taken_as_resolved": "17%"}}}, "density_g_per_cm3": {"mean": 3.886, "standard_error": 0.015, "cells": 6}, "youngs_modulus_gpa": {"mean": 50.899, "standard_error": 2.389, "cells": 6}, "refractive_index": {"mean": 1.668, "standard_error": 0.002, "cells": 4}, "static_dielectric_constant": {"mean": 9.765, "standard_error": 0.322, "cells": 4}, "tauc_gap_ev": {"mean": 5.779, "standard_error": 0.165, "cells": 4}, "mean_coordination": {"mean": 4.961, "standard_error": 0.033, "cells": 6}, "mean_bond_length_angstrom": {"mean": 2.246, "standard_error": 0.011, "cells": 6}, "formation_energy_ev_per_atom": {"mean": -3.059, "standard_error": 0.008, "cells": 6}, "reuss_lower_bound_on_youngs_modulus_gpa": 44.658, "neighbours": {"Al": {"O": {"number": 4.072, "median_distance_angstrom": 1.764}}, "B": {"O": {"number": 3.0, "median_distance_angstrom": 1.38}}, "Ba": {"O": {"number": 7.633, "median_distance_angstrom": 2.805}}, "O": {"Al": {"number": 0.988, "median_distance_angstrom": 1.764}, "B": {"number": 0.746, "median_distance_angstrom": 1.38}, "Ba": {"number": 2.009, "median_distance_angstrom": 2.805}}}, "spectrum": {"note": "Near and below the gap it includes the defect states that so fast a quench leaves.", "photon_energy_ev": [4.8, 5.3, 5.8, 6.3, 6.8, 7.3, 7.8, 8.3, 8.8], "epsilon_2": [0.001, 0.01, 0.055, 0.143, 0.326, 0.657, 1.158, 1.687, 2.174]}, "notes_on_the_results": {"remarks": ["HSE06's highest filled and lowest empty levels at Γ, which may be a defect's, lie 5.20, 4.69, 5.19, 5.34 eV apart in the cells. It puts the six levels on each side of the gap 1.09 eV further apart, on average, than r²SCAN does.", "Tauc's line is fitted to the cells' mean r²SCAN spectrum of independent electrons, raised by that much, where α is 30,000 to 200,000 cm⁻¹. α first reaches 10,000 cm⁻¹ at 5.85 eV and 100,000 cm⁻¹ at 7.20 eV.", "The cells' own indices are 1.672, 1.665, 1.664, 1.670, and those cells' mean density is 3.897 g/cm³."]}, "run_times": ["melt and quench on the learned potential PET-MAD-S 1.6 (with VASP's single points, to correct its pressure), 6 runs (100 atoms): 7,331 to 7,776 s each on 4 vCPUs (AMD EPYC).", "r²SCAN+rVV10 relaxation in VASP, 6 runs (100 atoms): 244 to 1,265 s each on 16 vCPUs (AMD EPYC, Intel Xeon).", "r²SCAN response to a field in VASP, 4 runs (100 atoms): 560 to 1,013 s each on 16 vCPUs (AMD EPYC, Intel Xeon).", "r²SCAN+rVV10 force constants in VASP, 4 runs (100 atoms): 350 to 1,020 s each on 16 vCPUs (Intel Xeon).", "r²SCAN+rVV10 elastic constants in VASP, 6 runs (100 atoms): 533 to 1,176 s each on 16 vCPUs (AMD EPYC, Intel Xeon).", "HSE06 levels in VASP, 4 runs (100 atoms): 134 to 337 s each on 16 vCPUs (AMD EPYC, Intel Xeon).", "r²SCAN optical spectrum in VASP, 4 runs (100 atoms): 423 to 597 s each on 16 vCPUs (AMD EPYC)."]}